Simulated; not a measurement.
{"formula": "CoRu3Ir12", "space_group": "P4/mmm", "property": "Mössbauer parameters", "of": {"nucleus": "99Ru"}, "method": {"name": "r²SCAN", "program": "dft", "known_error": "In our tests its isomer shifts missed 11 measured ones by 0.06 mm/s on average, of a range of 1.9."}, "notes": ["The parameters are for atoms at rest. Velocities are for the γ ray of 89.4 keV. The coupling is eQVzz, for the excited level's tabulated quadrupole moment Q of +231 mb (Stone, IAEA, INDC(NDS)-0833, 2021). A site's number counts its element's sites in the structure's order.", "The hyperfine field rests on the calculated magnetic order, leaves out its orbital and dipolar parts, which can be as large, and isn't given as a value. In our tests on two oxides, with parallel spins, it was 0.9 and 2.9 times the measured one.", "The isomer shift is against Ru metal, from the density at the nucleus by a straight line that is fitted to the measured shifts of 11 sites. Four of those are complex ions, which we calculated in salts of our own choice. We haven't compared this nucleus's calculated couplings with measured ones.", "Spin–orbit coupling is left out, which can move the gradients at and beside Ir. In our tests it moved some heavy elements' by next to nothing, and Bi's in Bi₂Se₃ by over half.", "The gradients are those of the magnetic state, whose order, uneven filling of the orbitals or slight distortion can give a site a gradient or an asymmetry that the structure's symmetry forbids.", "The remaining notes are on the crystal's structure and ground state.", "r²SCAN puts the magnetic metals Cr, Fe and Co too low in energy beside many of their compounds, so one that has been made can seem unstable, most of all where that element is among its competing phases.", "r²SCAN can give a metal moments that are too large, or that the real one lacks, and can choose the wrong order."], "caution": "Some of these results are doubtful; see the notes after them.", "structure": {"cell": {"a": 3.818, "c": 15.263}, "sites": [["Co", "1a", 0, 0, 0], ["Ru", "1b", 0, 0, 0.5], ["Ru", "2g", 0, 0, 0.2461], ["Ir", "1c", 0.5, 0.5, 0], ["Ir", "1d", 0.5, 0.5, 0.5], ["Ir", "2h", 0.5, 0.5, 0.2499], ["Ir", "4i", 0, 0.5, 0.124], ["Ir", "4i", 0, 0.5, 0.3745]], "relaxed_in": "r²SCAN", "starting_structure": "a calculated one from the Alexandria database"}, "values": {"sites": {"Ru1": {"isomer_shift_mm_per_s": -0.2, "quadrupole_coupling_mm_per_s": -0.01, "contact_hyperfine_field_T": null}, "Ru2": {"isomer_shift_mm_per_s": -0.19, "quadrupole_coupling_mm_per_s": -0.05, "Vzz_1e21_V_per_m2": -0.61, "asymmetry": 0.37, "Vzz_axis": "along c", "contact_hyperfine_field_T": null}}, "mean_isomer_shift_mm_per_s": -0.19}, "ground_state": {"method": "r²SCAN", "program": "dft", "energy_above_hull_meV_per_atom": 10, "magnetic_order": "antiferromagnetic"}, "notes_on_the_results": {"notes": ["At Ru1, a coarser mesh of k-points changes the quadrupole coupling by 0.01 mm/s.", "So its gradient, in 10²¹ V/m², isn't given as a value: Vzz = −0.189 along c and η = 0.13.", "At Ru1 the calculation gives a contact hyperfine field of zero.", "At Ru2 the calculation gives a contact hyperfine field of size 2.2 T.", "By Löwdin's projections, Ru1's d orbitals hold 7.23 electrons, and dxy + dx²−y² − (dxz + dyz)/2 − dz² is 0.00, with z along the axis of Vzz; Ru2's d orbitals hold 7.22 electrons, and dxy + dx²−y² − (dxz + dyz)/2 − dz² is −0.01, with z along the axis of Vzz. These counts move charge from anions to cations, so they compare only between sites with like neighbours, and to about 0.03 electron. A positive imbalance makes Vzz more positive, but uneven p orbitals, which aren't counted, often outweigh it."]}, "run_times": {"this_property": ["r²SCAN single point with electric field gradients, 2 runs (32 atoms, spin-polarised): 2.0 min (112 k-points) and 3.5 min (224 k-points) on 16 vCPUs (AMD EPYC).", "r²SCAN single point (32 atoms, 352 k-points, spin-polarised): 13 min on 16 vCPUs (Intel Xeon).", "Together these used 5.0 vCPU-hours."]}}